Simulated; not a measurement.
{"formula": "Sr4Sb2S", "space_group": "Cmce", "property": "relaxed structure and formation energy", "method": {"name": "r²SCAN+rVV10", "program": "dft"}, "notes": ["A learned potential took the relaxation's first steps, and DFT finished it. No distortion of lower symmetry was looked for, except any that an order of spins or orbitals brings, so the crystal may be unstable against one.", "The values with spin–orbit coupling rest on a further run, with no atom moved. All the others leave it out.", "The hull is built from a list of measured and predicted phases of these elements, in the same method. Most of those were relaxed by a learned potential and then loosely by DFT, which in a few left the potential's cell as it was.", "A label such as Sr1 counts that element's sites, in the structure's order.", "The formation energy is relative to fcc Sr (ferromagnetic in r²SCAN+rVV10, unlike the real metal; the moments lower that metal by about 8 meV per Sr atom), rhombohedral Sb and orthorhombic S₈.", "Our list of phases has no other structure of this formula, so none was compared.", "The gap in r²SCAN+rVV10 is typically 20 to 30% too narrow, by our tests.", "With spin–orbit coupling a gap in r²SCAN+rVV10 is usually too narrow, so it needn't be nearer the real one than the gap without."], "values": {"formation_energy_eV_per_atom": -1.531, "energy_above_hull_meV_per_atom": 78, "cohesive_energy_eV_per_atom": 3.88, "band_gap_eV": 1.37, "gap_is_direct": false, "least_direct_gap_eV": 1.44, "density_g_per_cm3": 4.08, "volume_Å3_per_atom": 36.39, "magnetic_order": "none", "formation_energy_with_spin_orbit_eV_per_atom": -1.531, "band_gap_with_spin_orbit_eV": 1.25, "least_direct_gap_with_spin_orbit_eV": 1.33, "dimensions_of_bonding": 3, "is_polar": false, "nearest_neighbours_Å": {"Sr–S": 2.8, "Sr–Sb": 3.26}, "neighbours": {"Sr1": "2 S at 2.80 Å (165° apart) and 4 Sb (2 at 3.47 and 2 at 3.66 Å)", "Sr2": "1 S at 3.06 Å and 4 Sb (1 at 3.26, 1 at 3.28 and 2 at 3.85 Å)", "Sb": "8 Sr at 3.26 to 3.85 Å", "S": "6 Sr (4 at 2.80 and 2 at 3.06 Å) [SSr₆ octahedron, angles 84 to 96°]"}, "shortest_distances_of_other_pairs_Å": {"Sr–Sr": 3.74}, "lowest_mixture_of_other_formulas": [{"formula": "Sr3Sb2", "space_group": "Pnma", "share_of_atoms": 0.714, "formation_energy_eV_per_atom": -1.257, "structure_is_by_analogy": true}, {"formula": "SrS", "space_group": "Fm-3m", "share_of_atoms": 0.286, "formation_energy_eV_per_atom": -2.489, "structure_is_from": "the Materials Project"}], "energy_above_that_mixture_meV_per_atom": 78}, "structure": {"cell": {"a": 7.477, "b": 16.619, "c": 8.2}, "sites": [["Sr", "8e", 0.25, 0.022, 0.25], ["Sr", "8f", 0, 0.1793, 0.9169], ["Sb", "8f", 0, 0.1322, 0.528], ["S", "4a", 0, 0, 0]], "relaxed_in": "r²SCAN+rVV10", "before_relaxation": {"source": "a calculated one from the Alexandria database", "space_group": "Cmce", "cell": {"a": 7.559, "b": 16.706, "c": 8.27}, "sites": [["Sr", "8e", 0.25, 0.0214, 0.25], ["Sr", "8f", 0, 0.1796, 0.9155], ["Sb", "8f", 0, 0.1318, 0.5285], ["S", "4a", 0, 0, 0]]}}, "notes_on_the_results": {"notes": ["No moments survive from a start with parallel spins.", "The band gap is indirect, from Γ to the zone-boundary point k = (0, 1, 0). The least direct gap lies at Γ. Here k is in the reciprocal axes of the conventional cell."], "on_the_method": {"known_error": "On compounds with a large volume per atom in our tests, it missed measured formation enthalpies by 0.06 eV per atom and volumes by 1.7% on average. Its competing phases and elements may have used any of our builds. Put on one zero, their energies agreed within 0.13 meV per atom in nine of ten, but about one magnetic run in fifty ended in another state."}}, "run_times": {"relaxation_and_ground_state": ["The learned potential PET-MAD, first guess at the structure, which DFT may not use (14 atoms): 13 s on 4 vCPUs (AMD EPYC).", "r²SCAN+rVV10 single point, 2 runs (14 atoms, 3×3×3 k-mesh): 10 s and 18 s (spin-polarised) on 4 vCPUs (AMD EPYC).", "r²SCAN+rVV10 relaxation, 2 runs (14 atoms): 11 s (90 k-points, 2 steps) and 12 s (3×3×3 k-mesh, 6 steps) on 16 vCPUs (AMD EPYC).", "r²SCAN+rVV10 single point with band energies (14 atoms, 3×3×3 k-mesh, bands at 53 k-points): 15 s on 16 vCPUs (AMD EPYC).", "r²SCAN+rVV10 single point with band energies (14 atoms, 3×3×3 k-mesh, bands at 11 k-points): 13 s on 4 vCPUs (AMD EPYC).", "r²SCAN+rVV10+SOC single point with band energies, 2 runs (14 atoms, 3×3×3 k-mesh): 16 s (with a search for the band edges over many further k-points) and 19 s (bands at 11 k-points) on 16 vCPUs (AMD EPYC).", "Together these used 23 vCPU-minutes."]}}